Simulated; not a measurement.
{"formula": "Cu2AsO4", "space_group": "I4_1/amd", "property": "Bader charges", "method": {"name": "r²SCAN+U (U = 3 eV on Cu), with Bader's analysis of the density", "program": "our DFT code", "known_error": "In our tests on over 100 crystals, our DFT code's and VASP's mean charges of an element differed by 0.01 e in the median, and by about 0.3 e at most, in perchlorates, where our DFT code's match a calculation with all the electrons."}, "notes": ["A Bader charge is not an oxidation state: in a salt it's usually smaller, and in an alloy it also counts how the atoms share the space.", "Our own script averages the atoms' charges, and gives any maximum of the density on a bond between two like atoms of a non-metal or metalloid to those atoms.", "Electrons between the atoms, as in an electride, count as an atom's unless the density has a maximum there.", "The remaining notes are on the crystal's structure and ground state.", "r²SCAN+U can choose the wrong magnetic order, or give one to a crystal that really has none."], "caution": "The crystal's structure or ground state is in some doubt; see the notes after the results.", "values": {"mean_charges_e": {"Cu": 1.03, "As": 2.76, "O": -1.21}, "mean_basin_volumes_Å3": {"Cu": 10.4, "As": 7.9, "O": 12.3}}, "structure": {"origin_choice": 2, "cell": {"a": 5.662, "c": 9.699}, "sites": [["Cu", "8c", 0, 0, 0], ["As", "4b", 0, 0.25, 0.375], ["O", "16h", 0, -0.0023, 0.7257]], "relaxed_in": "r²SCAN+U (U = 3 eV on Cu)", "starting_structure": "a calculated one from the Open Quantum Materials Database"}, "ground_state": {"method": "r²SCAN+U", "program": "our DFT code", "energy_above_hull_meV_per_atom": 59, "magnetic_order": "ferromagnetic", "kind_of_order_is_decided_in_this_method": false}, "notes_on_the_results": {"notes": ["The remaining notes are on the crystal's structure and ground state.", "Another structure of this formula, one built by analogy with a form of Cu₂PO₄, in space group P-1, lies 31 meV per atom below the crystal.", "The magnetic order is undecided, since the lowest states are too close to rank with confidence.", "The crystal comes out as a metal with its U, which suits insulators: a U favours moments, and an order of charges or orbitals that would open a gap can be missed."]}, "run_times": {"this_property": ["Our DFT code, r²SCAN+U single point with Bader charges (14 atoms, 600 k-points, spin-polarised): 33 s on 16 vCPUs (Intel Xeon)."]}}